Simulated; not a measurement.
{"material": "TiN(001) on TiC(001) (rock salt structure)", "family": "metal films on conducting carbides and nitrides", "design": {"metal": "TiN(001)", "substrate": "TiC(001)"}, "interface": "TiN(001) on TiC(001) (rock salt structure)", "metal_structure": "rock salt", "model": "A clean film on a clean face, at 0 K. It is strained to a common cell with at least six of its atoms to a layer, and never to a smaller one or a multiple of that, even where the two lattices match, so it usually meets the face at many different sites. The work of adhesion is the work to part them, or twice the metal's surface energy if that is less. The contact angle follows from it by the Young–Dupré equation.", "method": "r²SCAN+rVV10 with PAW at 450 eV, in the DFT code. The learned potential PET-MAD searched for the face's reconstruction and the film's placing, and DFT relaxed the lowest that it found, with the ceramic's lower half held and the film's outer layers rigid. There is no dipole correction. Each material's crystal and surface energy, and an insulator's band edges, were calculated once beforehand, and aren't among this design's timed runs.", "check_against_measurements": {"summary": "The work of adhesion was compared with published wetting, mostly read at second hand (Samsonov 1980, Xiao 1996, Nicholas 1998, Frage 2002, and others). Nearly all is of liquid drops, whose works were divided by 0.78, the median ratio of the liquids' measured tensions to the calculated surface energies. Only six pairs on these crystals were scored, too few for a verdict. Changes between Ag, Cu, Co and Ni on TiN were 0.89 J/m² off, against 1.68 for predicting none. The one change of substrate was 2.7 J/m² off, against a single doubtful angle for Co on ZrN, so the least change is supported only for a change of metal. On TiN and TiC, Ag, Cu, Co and Sn came out 0.5 to 1.2 J/m² too high. Pairs that reacted in the laboratory or were disputed were left out, though some are allowed here, such as Co on TiC. The angle was not scored, and the height is unchecked. Those six are all on the rock salt structure. Two that were found later, Cu on Mo₂C and Ag on Ti₂SnC, were missed by 0.1 and 0.2 J/m². The second was calculated to wet fully, so its value is just twice silver's surface energy. The other structures are unchecked, as are films of Sb, Bi and compounds.", "properties": {"work of adhesion": {"bar": "missed, with an error in a change of 1.30 J/m² where at most 0.45 was allowed, on 4 independent changes where 8 were needed", "least_change_taken_as_resolved": "1.5 J/m²"}}}, "warnings": ["The film is perfectly ordered, and none of its elements is let gather at a face. Its contact angle is only formal."], "work_of_adhesion_J_per_m2": 1.41, "work_to_part_J_per_m2": 1.41, "work_to_part_before_sides_relax_J_per_m2": 2.11, "work_to_part_by_PET_MAD_J_per_m2": 0.83, "given_back_as_sides_relax_J_per_m2": {"film": 0.57, "ceramic": 0.13}, "contact_angle_degrees": 102, "metal_surface_energy_J_per_m2": 1.78, "ceramic_surface_energy_mean_of_both_faces_J_per_m2": 2.1, "first_layer_above_highest_ceramic_atom_angstrom": 2.37, "first_layer_to_nearest_ceramic_atom": {"N–C": {"least_angstrom": 2.75, "mean_angstrom": 2.85, "film_atoms": 5, "film_atoms_near_the_least": 4, "near_means_within_angstrom": 0.35}, "N–Ti": {"least_angstrom": 2.42, "mean_angstrom": 2.88, "film_atoms": 5, "film_atoms_near_the_least": 1, "near_means_within_angstrom": 0.35}, "Ti–C": {"least_angstrom": 2.16, "mean_angstrom": 2.64, "film_atoms": 5, "film_atoms_near_the_least": 1, "near_means_within_angstrom": 0.35}, "Ti–Ti": {"least_angstrom": 2.88, "mean_angstrom": 2.96, "film_atoms": 5, "film_atoms_near_the_least": 4, "near_means_within_angstrom": 0.35}}, "in_the_top_angstrom_of_a_cell_of_the_bare_face": "1 C and 1 Ti", "area_angstrom2": 46.7, "film_principal_strains": [0.0227, 0.0227], "angle_as_laid_between_film_shortest_in_plane_bond_and_face_shortest_repeat_degrees": 8.1, "k_mesh": [4, 4, 1], "structure_relaxed_by_PET_MAD": {"cell_angstrom": [[3.055, 6.111, 0.0], [-6.111, 3.055, 0.0], [0.0, 0.0, 26.476]], "elements": ["C", "C", "C", "C", "C", "Ti", "Ti", "Ti", "Ti", "Ti", "C", "C", "C", "C", "C", "Ti", "Ti", "Ti", "Ti", "Ti", "C", "C", "C", "C", "C", "Ti", "Ti", "Ti", "Ti", "Ti", "C", "C", "C", "C", "C", "Ti", "Ti", "Ti", "Ti", "Ti", "Ti", "Ti", "Ti", "Ti", "Ti", "N", "N", "N", "N", "N", "Ti", "Ti", "Ti", "Ti", "Ti", "N", "N", "N", "N", "N", "Ti", "Ti", "Ti", "Ti", "Ti", "N", "N", "N", "N", "N", "Ti", "Ti", "Ti", "Ti", "Ti", "N", "N", "N", "N", "N"], "positions_angstrom": [[-1.527, 4.582, 5.5], [-1.527, 7.637, 5.5], [-4.583, 4.582, 5.5], [1.528, 4.582, 5.5], [-1.527, 1.527, 5.5], [-3.055, 3.055, 5.599], [-3.055, 6.11, 5.599], [-3.055, 9.166, 5.599], [0.0, 3.055, 5.599], [0.0, 6.11, 5.599], [-3.055, 3.055, 7.687], [-3.055, 6.111, 7.687], [0.0, 0.0, 7.687], [-0.0, 3.055, 7.687], [-0.0, 6.111, 7.687], [-1.528, 4.583, 7.687], [-1.528, 7.638, 7.687], [-4.583, 4.583, 7.687], [1.528, 4.583, 7.687], [-1.528, 1.528, 7.687], [-1.52, 4.589, 9.862], [-1.519, 7.631, 9.863], [-4.58, 4.582, 9.86], [1.522, 4.587, 9.862], [-1.531, 1.519, 9.862], [-3.067, 3.081, 9.837], [-3.078, 6.1, 9.838], [0.027, 0.016, 9.836], [0.015, 3.032, 9.838], [0.003, 6.114, 9.818], [-3.034, 3.099, 12.036], [-3.095, 6.132, 12.042], [0.045, -0.014, 12.032], [-0.015, 3.013, 12.04], [0.007, 6.114, 12.226], [-1.521, 4.558, 11.895], [-1.552, 7.638, 11.9], [-4.576, 4.585, 12.08], [1.555, 4.587, 11.895], [-1.525, 1.555, 11.898], [3.09, 12.23, 14.395], [0.612, 10.337, 14.715], [-1.86, 8.608, 14.715], [-1.102, 12.818, 14.706], [2.514, 8.04, 14.706], [2.758, 10.132, 14.73], [0.381, 8.243, 14.731], [0.983, 12.583, 14.728], [-1.491, 10.714, 14.587], [2.15, 5.793, 14.731], [2.144, 5.821, 16.763], [2.786, 10.137, 16.764], [0.352, 8.236, 16.765], [0.991, 12.551, 16.766], [-1.49, 10.718, 16.757], [3.097, 12.242, 16.738], [0.645, 10.405, 16.736], [-1.796, 8.582, 16.737], [-1.176, 12.846, 16.735], [2.493, 7.969, 16.735], [3.099, 12.244, 18.863], [0.655, 10.41, 18.863], [-1.79, 8.577, 18.863], [-1.178, 12.855, 18.863], [2.488, 7.966, 18.863], [2.794, 10.105, 18.863], [0.349, 8.272, 18.863], [0.96, 12.549, 18.863], [-1.484, 10.716, 18.863], [2.182, 5.828, 18.863], [2.182, 5.828, 20.976], [2.794, 10.105, 20.976], [0.349, 8.272, 20.976], [0.96, 12.549, 20.976], [-1.484, 10.716, 20.976], [3.099, 12.244, 20.976], [0.655, 10.41, 20.976], [-1.79, 8.577, 20.976], [-1.178, 12.855, 20.976], [2.488, 7.966, 20.976]]}, "structure_relaxed_by_DFT": {"cell_angstrom": [[3.055, 6.111, 0.0], [-6.111, 3.055, 0.0], [0.0, 0.0, 26.476]], "elements": ["C", "C", "C", "C", "C", "Ti", "Ti", "Ti", "Ti", "Ti", "C", "C", "C", "C", "C", "Ti", "Ti", "Ti", "Ti", "Ti", "C", "C", "C", "C", "C", "Ti", "Ti", "Ti", "Ti", "Ti", "C", "C", "C", "C", "C", "Ti", "Ti", "Ti", "Ti", "Ti", "Ti", "Ti", "Ti", "Ti", "Ti", "N", "N", "N", "N", "N", "Ti", "Ti", "Ti", "Ti", "Ti", "N", "N", "N", "N", "N", "Ti", "Ti", "Ti", "Ti", "Ti", "N", "N", "N", "N", "N", "Ti", "Ti", "Ti", "Ti", "Ti", "N", "N", "N", "N", "N"], "positions_angstrom": [[-1.527, 4.582, 5.5], [-1.527, 7.637, 5.5], [-4.583, 4.582, 5.5], [1.528, 4.582, 5.5], [-1.527, 1.527, 5.5], [-3.055, 3.055, 5.599], [-3.055, 6.11, 5.599], [-3.055, 9.166, 5.599], [0.0, 3.055, 5.599], [0.0, 6.11, 5.599], [-3.055, 3.055, 7.687], [-3.055, 6.111, 7.687], [0.0, 0.0, 7.687], [0.0, 3.055, 7.687], [0.0, 6.111, 7.687], [-1.528, 4.583, 7.687], [-1.528, 7.638, 7.687], [-4.583, 4.583, 7.687], [1.528, 4.583, 7.687], [-1.528, 1.528, 7.687], [-1.527, 4.59, 9.845], [-1.52, 7.639, 9.846], [-4.582, 4.584, 9.847], [1.523, 4.584, 9.844], [-1.527, 1.522, 9.845], [-3.068, 3.071, 9.821], [-3.069, 6.098, 9.821], [0.017, 0.014, 9.821], [0.015, 3.04, 9.821], [0.001, 6.112, 9.805], [-3.027, 3.108, 12.052], [-3.104, 6.14, 12.052], [0.054, -0.025, 12.048], [-0.026, 3.006, 12.049], [0.006, 6.112, 12.175], [-1.502, 4.56, 11.888], [-1.552, 7.617, 11.893], [-4.578, 4.584, 12.042], [1.553, 4.605, 11.887], [-1.546, 1.554, 11.892], [3.077, 12.231, 14.331], [0.553, 10.292, 14.561], [-1.913, 8.655, 14.56], [-1.073, 12.763, 14.556], [2.556, 8.076, 14.555], [2.738, 10.123, 14.598], [0.381, 8.24, 14.599], [0.973, 12.587, 14.593], [-1.501, 10.708, 14.466], [2.146, 5.777, 14.604], [2.115, 5.8, 16.614], [2.762, 10.153, 16.615], [0.362, 8.211, 16.616], [1.001, 12.566, 16.617], [-1.499, 10.71, 16.625], [3.086, 12.237, 16.6], [0.638, 10.396, 16.607], [-1.811, 8.576, 16.606], [-1.181, 12.844, 16.607], [2.48, 7.971, 16.606], [3.088, 12.238, 18.725], [0.643, 10.405, 18.725], [-1.801, 8.572, 18.725], [-1.19, 12.849, 18.725], [2.476, 7.961, 18.725], [2.782, 10.1, 18.725], [0.338, 8.266, 18.725], [0.949, 12.544, 18.725], [-1.496, 10.711, 18.725], [2.171, 5.822, 18.725], [2.171, 5.822, 20.837], [2.782, 10.1, 20.837], [0.338, 8.266, 20.837], [0.949, 12.544, 20.837], [-1.496, 10.711, 20.837], [3.088, 12.238, 20.837], [0.643, 10.405, 20.837], [-1.801, 8.572, 20.837], [-1.19, 12.849, 20.837], [2.476, 7.961, 20.837]]}, "run_times": ["search of a film's placings with PET-MAD (80 atoms): 94 s on 16 vCPUs (Intel Xeon).", "r²SCAN+rVV10 relaxation of a slab, 5 runs (40 to 80 atoms): 33 to 196 s each on 16 vCPUs (AMD EPYC, Intel Xeon)."]}